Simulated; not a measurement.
{"formula": "CaAlSiO4F", "space_group": "C2/c", "property": "effective masses", "method": {"name": "r²SCAN without spin–orbit coupling or phonons, as the bare bands' conductivity masses, averaged over each edge's carriers at 300 K", "program": "The DFT code and BoltzTraP2 26.3.1"}, "notes": ["A carrier's mass is the harmonic mean over directions.", "The distance to the next band is the least at one k-point, among the states within 0.1 eV of the edge.", "The remaining notes are on the crystal's structure and ground state.", "The gap in r²SCAN is typically 20 to 30% too narrow, by our tests."], "caution": "Some of these results are doubtful; see the notes after them.", "structure": {"cell": {"a": 6.445, "b": 8.502, "c": 6.922, "beta": 114.81}, "sites": [["Ca", "4e", 0, 0.3357, 0.25], ["Al", "4a", 0, 0, 0], ["Si", "4e", 0, 0.6855, 0.25], ["O", "8f", 0.0981, 0.2054, 0.6113], ["O", "8f", 0.1959, 0.4345, 0.9076], ["F", "4e", 0, 0.0677, 0.25]], "relaxed_in": "r²SCAN", "starting_structure": "a measured one from the Crystallography Open Database"}, "values": {"electron_mass_mₑ": 0.5, "electron_masses_by_direction_mₑ": {"at 6° from c": 0.42, "along b": 0.55, "at 6° from the normal to the bc plane": 0.56}, "electron_density_of_states_mass_mₑ": 0.5, "effective_density_of_conduction_states_at_300_K_per_cm3": 8.9e+18, "conduction_bottom_at": "Γ", "distance_to_the_next_conduction_band_eV": 1.53, "hole_mass_mₑ": 3.8, "hole_masses_by_direction_mₑ": {"at 12° from the normal to the bc plane": 2.1, "along b": 5.6, "at 12° from c": 7.6}, "hole_density_of_states_mass_mₑ": 3.8, "effective_density_of_valence_states_at_300_K_per_cm3": 1.9e+20, "valence_top_at": "Γ", "distance_to_the_next_valence_band_eV": 0.16}, "ground_state": {"method": "r²SCAN", "program": "dft", "energy_above_hull_meV_per_atom": 0, "magnetic_order": "none"}, "notes_on_the_results": {"on_the_method": {"known_error": "We have no test on bands as narrow as its holes', whose masses depend strongly on the functional, and whose real carriers often hop as small polarons, while in our tests the electrons' masses of 12 semiconductors were 8% off HSE06's."}}, "run_times": {"this_property": ["r²SCAN single point with band energies, 5 runs (16 atoms, 63 k-points): from 3 s (bands at 93 k-points) to 16 s (bands at 194 k-points) on 16 vCPUs (AMD EPYC), summing to 45 s.", "BoltzTraP2, band interpolation and Boltzmann transport (16 atoms, 4 bands, 548 irreducible k-points): 7 s on 4 vCPUs (Intel Xeon).", "Together these used 12 vCPU-minutes."]}}